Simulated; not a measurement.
{"formula": "Cs2SnAs2", "space_group": "Ibam", "property": "effective masses", "method": {"name": "r²SCAN+rVV10 without spin–orbit coupling or phonons, as the bare bands' conductivity masses, averaged over each edge's carriers at 300 K", "program": "The DFT code and BoltzTraP2 26.3.1", "known_error": "In our tests against HSE06 with spin–orbit coupling, r²SCAN's mean masses were 8% off for the electrons of 12 semiconductors and 13% off for the holes of nine, which were mostly too light."}, "notes": ["A carrier's mass is the harmonic mean over directions.", "The distance to the next band is the least at one k-point, among the states within 0.1 eV of the edge.", "Coordinates of k are in the reciprocal axes of the conventional cell.", "The remaining notes are on the crystal's structure and ground state.", "The gap in r²SCAN+rVV10 is typically 20 to 30% too narrow, by our tests."], "structure": {"cell": {"a": 7.707, "b": 14.698, "c": 6.932}, "sites": [["Cs", "8j", 0.1598, 0.3531, 0], ["Sn", "4a", 0, 0, 0.25], ["As", "8j", 0.1758, 0.099, 0]], "relaxed_in": "r²SCAN+rVV10", "starting_structure": "a measured one from the Crystallography Open Database"}, "values": {"electron_mass_mₑ": 1.0, "electron_masses_by_direction_mₑ": {"along c": 0.44, "along b": 2.8, "along a": 2.9}, "electron_density_of_states_mass_mₑ": 3.5, "effective_density_of_conduction_states_at_300_K_per_cm3": 1.6e+20, "conduction_bottom_at": "Γ", "distance_to_the_next_conduction_band_eV": 0.01, "hole_mass_mₑ": 1.1, "hole_masses_by_direction_mₑ": {"along c": 0.78, "along b": 1.1, "along a": 1.7}, "hole_density_of_states_mass_mₑ": 1.1, "effective_density_of_valence_states_at_300_K_per_cm3": 2.8e+19, "valence_top_at": "zone-boundary point k = (0, 1, 0)", "distance_to_the_next_valence_band_eV": 0.25}, "ground_state": {"method": "r²SCAN+rVV10", "program": "dft", "energy_above_hull_meV_per_atom": 0, "magnetic_order": "none"}, "run_times": {"this_property": ["r²SCAN+rVV10 single point with band energies (10 atoms, 32 k-points, bands at 30 k-points): 19 s on 4 vCPUs (AMD EPYC).", "r²SCAN+rVV10 single point with band energies, 5 runs (10 atoms, 32 k-points): from 14 s (bands at 181 k-points) to 26 s (bands at 263 k-points) on 16 vCPUs (AMD EPYC), summing to 1.8 min.", "BoltzTraP2, band interpolation and Boltzmann transport (10 atoms, 5 bands, 691 irreducible k-points): 13 s on 4 vCPUs (AMD EPYC).", "Together these used 30 vCPU-minutes."]}}